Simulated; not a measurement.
{"formula": "FePO4", "space_group": "P-1", "property": "relaxed structure and formation energy", "method": {"name": "r²SCAN+U (U = 2.5 eV on Fe)", "program": "dft", "known_error": "On oxides and halides with a U in our tests, it missed measured formation enthalpies by 0.03 eV per atom and volumes by 1% on average. Its competing phases and elements may have used any of our builds. Put on one zero, their energies agreed within 0.13 meV per atom in nine of ten, but about one magnetic run in fifty ended in another state."}, "notes": ["A learned potential took the relaxation's first steps, and DFT finished it. No distortion of lower symmetry was looked for, except any that an order of spins or orbitals brings, so the crystal may be unstable against one.", "The hull is built from a list of measured and predicted phases of these elements, in the same method. Most of those were relaxed by a learned potential and then loosely by DFT, which in a few left the potential's cell as it was.", "The energies of the metals with a U, and of O₂, F₂ and Cl₂, each have a shift that is fitted to measured formation enthalpies.", "A label such as O1 counts that element's sites, in the structure's order.", "The formation energy is relative to Fe's fitted energy, black P (measured enthalpies usually start from red P or else from white P, which lies higher) and O₂'s fitted energy.", "The relaxed crystal is itself among the listed phases, one from the Materials Project.", "Its gap is called direct or indirect in the zone of the magnetic cell, which is twice as large as the crystal's primitive cell and folds its bands.", "In our tests on oxides, the gap in r²SCAN with a U missed measured ones by 0.5 eV on average, and was about as often too wide as too narrow.", "r²SCAN+U can choose the wrong magnetic order, or give one to a crystal that really has none."], "values": {"formation_energy_eV_per_atom": -2.197, "energy_above_hull_meV_per_atom": 0, "band_gap_eV": 2.96, "gap_is_direct": false, "least_direct_gap_eV": 3.0, "density_g_per_cm3": 3.21, "volume_Å3_per_atom": 13.02, "magnetic_order": "antiferromagnetic", "kind_of_order_is_decided_in_this_method": true, "net_moment_μB_per_formula_unit": 0.0, "dimensions_of_bonding": 3, "is_polar": false, "nearest_neighbours_Å": {"P–O": 1.52, "Fe–O": 1.88}, "neighbours": {"Fe": "5 O at 1.88 to 2.12 Å [distorted FeO₅ trigonal bipyramid]", "P": "4 O (1 at 1.52, 2 at 1.53 and 1 at 1.57 Å)", "O1": "1 P at 1.53 Å and 1 Fe at 1.88 Å (P–O–Fe 145°)", "O2": "1 P at 1.57 Å and 2 Fe at 1.99 and 2.12 Å", "O3": "1 P at 1.52 Å and 1 Fe at 1.92 Å (P–O–Fe 137°)", "O4": "1 P at 1.53 Å and 1 Fe at 1.90 Å (P–O–Fe 130°)"}, "shortest_distances_of_other_pairs_Å": {"Fe–Fe": 3.28}, "lowest_mixture_of_other_formulas": [{"formula": "Fe4(P2O7)3", "space_group": "P2_1/c", "share_of_atoms": 0.646, "formation_energy_eV_per_atom": -2.243, "structure_is_from": "the Materials Project"}, {"formula": "Fe4O3(PO4)2", "space_group": "P-1", "share_of_atoms": 0.354, "formation_energy_eV_per_atom": -2.043, "structure_is_by_analogy": true}], "energy_above_that_mixture_meV_per_atom": -25}, "measured": ["Measured on FePO4 (α, trigonal, P3121): density 3.02 g/cm³.", "Measured on FePO4 (α, trigonal, P3121): density 3.05 g/cm³ (298 K, average of several determinations, X-ray crystal structure).", "Measured on FePO4 (phase not stated): formation enthalpy -1297 kJ/mol, or -2.24 eV/atom.", "Measured on FePO4 (phase not stated): formation enthalpy -299.6 kcal/mol (298 K).", "Measured on FePO4 (heterosite, Pnma): formation enthalpy -299.6 kcal/mol.", "Measured on FePO4 (P3121): volume 13.66 Å³/atom (293 K, diffraction).", "Measured on FePO4 (P3121): volume 13.94 Å³/atom (diffraction).", "Measured on FePO4 (P3121): volume 13.62 Å³/atom (173 K, diffraction)."], "structure": {"cell": {"a": 5.271, "b": 5.309, "c": 6.329, "alpha": 73.98, "beta": 86.1, "gamma": 66.71}, "sites": [["Fe", "2i", 0.1967, 0.252, 0.2074], ["P", "2i", 0.1732, 0.1265, 0.7316], ["O", "2i", 0.0736, 0.9534, 0.276], ["O", "2i", 0.0894, 0.352, 0.8683], ["O", "2i", 0.2457, 0.2597, 0.5031], ["O", "2i", 0.4222, 0.8663, 0.8543]], "relaxed_in": "r²SCAN+U (U = 2.5 eV on Fe)", "before_relaxation": {"source": "a calculated one from the Alexandria database", "space_group": "P-1", "cell": {"a": 5.422, "b": 5.458, "c": 6.399, "alpha": 75.16, "beta": 86.32, "gamma": 65.08}, "sites": [["Fe", "2i", 0.185, 0.2514, 0.2072], ["P", "2i", 0.1776, 0.1199, 0.7324], ["O", "2i", 0.0574, 0.9675, 0.2664], ["O", "2i", 0.0891, 0.3479, 0.8682], ["O", "2i", 0.2339, 0.2517, 0.5036], ["O", "2i", 0.4354, 0.8698, 0.8491]]}}, "notes_on_the_results": {"notes": ["Through its 5 O, Fe shares an edge with 1 Fe, and corners with 5 P. Through its 4 O, P shares corners with 5 Fe.", "Another structure of this formula, a measured one (COD 1525576) in space group Pnma, lies 4 meV per atom above the crystal, which counts as a tie, and its volume is about 12% smaller.", "Occupations of the d shells' natural orbitals, out of 1 for each spin, with U = 2.5 eV on Fe: Fe, majority 1.00, 0.99 × 4 and minority 0.23, 0.18, 0.14, 0.10, 0.09."]}, "run_times": {"relaxation_and_ground_state": ["The learned potential PET-OMat, first guess at the structure, which DFT may not use (12 atoms): 21 s on 4 vCPUs (AMD EPYC).", "r²SCAN+U single point, 9 runs (12 atoms): from 9 s (75 k-points, light settings) to 24 s (60 k-points, spin-polarised) on 4 vCPUs (Intel Xeon), summing to 2.2 min.", "r²SCAN+U single point, 16 runs (spin-polarised): from 5 s (24 atoms, 36 k-points, light settings) to 21 s (12 atoms, 252 k-points) on 16 vCPUs, summing to 2.3 min.", "r²SCAN+U relaxation, 2 runs (spin-polarised): 14 s (12 atoms, 60 k-points, 7 steps) and 16 s (24 atoms, 32 k-points, 6 steps) on 16 vCPUs (AMD EPYC).", "r²SCAN+U single point with band energies, 3 runs (24 atoms, 126 k-points, spin-polarised): from 21 s (bands at 30 k-points) to 36 s (bands at 132 k-points) on 16 vCPUs (AMD EPYC), summing to 89 s.", "Together these used 79 vCPU-minutes."]}}